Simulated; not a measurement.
{"formula": "Na5CuO2S", "space_group": "P4/mmm", "property": "band gap under pressure", "method": {"name": "r²SCAN, from cells of slightly less and more volume with the shape and atoms relaxed, at 0 K", "program": "dft", "known_error": "In our tests of r²SCAN on nine mostly stiff crystals without moments, the gap's dE/d ln V was on average 1.0 eV from the measured one and its dE/dP 7 meV per GPa, though a soft crystal's error per GPa can be many times that."}, "notes": ["The remaining notes are on the crystal's structure and ground state.", "r²SCAN puts Cu's and Ag's filled d levels too high, so such a compound's gap is typically 0.6 to 1.1 eV too narrow, and can close."], "values": {"gap_slope_with_pressure_meV_per_GPa": 63.1, "gap_slope_with_log_volume_eV": -2.59, "least_direct_gap_slope_with_log_volume_eV": -2.79, "hydrostatic_bulk_modulus_GPa": 41.1}, "structure": {"cell": {"a": 4.519, "c": 8.097}, "sites": [["Na", "1a", 0, 0, 0], ["Na", "4i", 0, 0.5, 0.2397], ["Cu", "1b", 0, 0, 0.5], ["O", "2g", 0, 0, 0.2797], ["S", "1c", 0.5, 0.5, 0]], "relaxed_in": "r²SCAN", "starting_structure": "a measured one from the Crystallography Open Database"}, "ground_state": {"method": "r²SCAN", "program": "dft", "energy_above_hull_meV_per_atom": 0, "band_gap_eV": 2.03, "magnetic_order": "none"}, "notes_on_the_results": {"notes": ["With 2% less and more volume (steps of 0.02 in ln V), and the shape and atoms relaxed, the pressure changes by +0.86 and −0.78 GPa, which is a bulk modulus of 41.1 GPa. Each 1% of volume changes a by 0.40% and c by 0.21%.", "The r²SCAN gap changes by +52 meV when squeezed and by −52 meV when stretched, so dE/d ln V is −2.59 eV and dE/dP is 63.1 meV per GPa.", "The least direct gap changes by +56 meV when squeezed and by −56 meV when stretched, so its dE/d ln V is −2.79 eV and its dE/dP is 67.9 meV per GPa."]}, "run_times": {"this_property": ["r²SCAN relaxation in a fixed cell, 5 runs (9 atoms, 216 k-points): from 9 s (1 step) to 18 s (4 steps) on 4 vCPUs (AMD EPYC), summing to 65 s.", "r²SCAN single point with band energies, 3 runs (9 atoms, 75 k-points, bands at 25 k-points): 7 s each on 4 vCPUs (AMD EPYC), summing to 21 s.", "Together these used 5.7 vCPU-minutes."]}}